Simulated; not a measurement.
{"formula": "CsScPuBr6", "space_group": "C2", "property": "magnetic ground state among collinear orders", "method": {"name": "r²SCAN+rVV10", "program": "dft", "known_error": "On compounds of Ce, Yb and the actinides in our tests, it told rightly whether a magnet has a net moment or is an antiferromagnet in 29 of 41, and gave moments to 30 of 43 that have no magnetic order."}, "notes": ["The moments are spins alone, and a site's is that within a sphere whose radius is about 0.4 of its atom's shortest bond.", "The values with spin–orbit coupling rest on a further run, with no atom moved and the spins started along c. All the others leave it out. A small change in an actinide's spin doesn't show that the coupling matters little.", "A partly filled 5f shell has several states in r²SCAN, and a calculation can end in one that is up to 0.1 eV per atom above the lowest, with another gap and another ranking of the magnetic orders. An order of the 5f electrons can distort a crystal far more here than it really does: in our tests it strained a cubic one by 3.5%.", "The moments on plutonium are the spins alone, without the orbital moment, which opposes the spin and is usually as large or larger. The real moments on plutonium, and their order, may be quite different, or they may vanish. With five 5f electrons plutonium's real moment is about 1 μB at most, and with six it is zero, so a larger spin here doesn't mean a larger real moment.", "r²SCAN puts the filled 5f levels of plutonium too high and the empty ones too low, so the real gap may be much wider than r²SCAN's, as it was by 1.5 to 2 eV in our tests of three dioxides."], "caution": "Some of these results are doubtful; see the notes after them.", "values": {"magnetic_order": "ferromagnetic", "kind_of_order_is_decided_in_this_method": false, "net_moment_μB_per_formula_unit": 6.0, "magnetisation_T": 0.19, "site_moments_μB": {"Sc": 0.31, "Pu": 5.22}, "with_spin_orbit": {"sizes_of_spin_moments_μB": {"Sc": 0.34, "Pu": 5.02}, "net_spin_moment_μB_per_formula_unit": 5.86}, "without_it_on_the_same_k_points": {"sizes_of_spin_moments_μB": {"Sc": 0.31, "Pu": 5.22}, "net_spin_moment_μB_per_formula_unit": 6.0}, "list_of_orders_from_another_structure_or_filling": [{"order": "parallel spins", "energy_meV_per_magnetic_atom": 0}, {"order": "spins opposed in none of the Pu–Pu pairs at 7.28 Å and all at 7.91 Å", "energy_meV_per_magnetic_atom": 0.1}, {"order": "spins opposed in 2/3 of the Pu–Pu pairs at 7.28 Å and all at 7.91 Å", "energy_meV_per_magnetic_atom": 3.6}, {"order": "spins opposed in 2/3 of the Pu–Pu pairs at 7.28 Å and half at 7.91 Å", "energy_meV_per_magnetic_atom": 3.6}]}, "structure": {"cell": {"a": 7.117, "b": 12.577, "c": 16.199, "beta": 90.11}, "sites": [["Cs", "2a", 0, 0, 0], ["Cs", "2b", 0, 0.014, 0.5], ["Sc", "4c", 0.0098, 0.3375, 0.7504], ["Pu", "4c", 0.0133, 0.6754, 0.25], ["Br", "4c", 0.1368, 0.4949, 0.848], ["Br", "4c", 0.144, 0.4935, 0.3468], ["Br", "4c", 0.1568, 0.1961, 0.8553], ["Br", "4c", 0.1627, 0.1949, 0.3471], ["Br", "4c", 0.1932, 0.8344, 0.8455], ["Br", "4c", 0.1986, 0.8344, 0.353]], "relaxed_in": "r²SCAN+rVV10", "starting_structure": "a calculated one from the Alexandria database"}, "ground_state": {"method": "r²SCAN+rVV10", "program": "dft", "energy_above_hull_meV_per_atom": 55}, "notes_on_the_results": {"notes": ["By their coarse meshes of k-points, the list's energies can be several meV off.", "The runs in the list of orders had another structure, spin state or filling of the orbitals than the ground state, so their energies don't measure the coupling of its spins.", "The crystal's relaxation began in space group P312 with 9 atoms in the primitive cell, and didn't keep that symmetry.", "The magnetic order is undecided, since an order that lay near or below parallel spins in rougher runs has no final run on this structure. The values are for the lowest that has one.", "This is the lowest state found from five collinear starts. The list's distances and energies, per Pu, are from rougher runs with fewer k-points, on the structure to which parallel spins first relaxed. With the two compared states relaxed and with the full k-points, the best other state (spins opposed in 2/3 of the pairs at 7.28 Å and half at 7.91 Å) lies 2.5 meV per Pu higher. The list leaves out further states, from +3.7 up.", "Parallel spins gain 44 meV per Pu by a distortion that changes the crystal's symmetry, to which an opposed order led. Much of that gain may come from another filling of the f orbitals, and not from the atoms' moves.", "Another order, which lay 0.1 meV per Pu above parallel spins in the rougher runs, has no final run on this state's structure. So their lead may be smaller."]}}